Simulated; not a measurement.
{"formula": "Zr3SbSe8", "space_group": "R-3m", "property": "Bader charges", "method": {"name": "r²SCAN+rVV10, with Bader's analysis of the density", "program": "our DFT code", "known_error": "In our tests on over 100 crystals, our DFT code's and VASP's mean charges of an element differed by 0.01 e in the median, and by about 0.3 e at most, in perchlorates, where our DFT code's match a calculation with all the electrons."}, "notes": ["Sites are numbered by element in the order of the structure's list, and are given only where an element's atoms differ by 0.05 e or more.", "A Bader charge is not an oxidation state: in a salt it's usually smaller, and in an alloy it also counts how the atoms share the space.", "Our own script averages the atoms' charges, and gives any maximum of the density on a bond between two like atoms of a non-metal or metalloid to those atoms.", "Electrons between the atoms, as in an electride, count as an atom's unless the density has a maximum there.", "The values leave out spin–orbit coupling."], "values": {"mean_charges_e": {"Zr": 2.04, "Sb": 1.17, "Se": -0.91}, "charges_of_unlike_sites_e": {"Se1": -1.03, "Se2": -0.87}, "mean_basin_volumes_Å3": {"Zr": 13.4, "Sb": 18.9, "Se": 32.6}}, "structure": {"cell": {"a": 7.674, "c": 18.821}, "sites": [["Zr", "9d", 0.5, 0, 0.5], ["Sb", "3b", 0, 0, 0.5], ["Se", "6c", 0, 0, 0.249], ["Se", "18h", 0.1642, 0.8358, 0.0836]], "relaxed_in": "r²SCAN+rVV10", "starting_structure": "a calculated one from the Alexandria database"}, "ground_state": {"method": "r²SCAN+rVV10", "program": "our DFT code", "energy_above_hull_meV_per_atom": 51, "magnetic_order": "none"}, "notes_on_the_results": {"notes": ["The remaining notes are on the crystal's structure and ground state.", "The crystal's relaxation began in space group C2/m with 12 atoms in the primitive cell, and ended within 0.03 Å of the higher symmetry of space group R-3m.", "The ground state's Fermi level lies about 0.3 eV below a gap of about 0.5 eV, with 1 hole between them for every 12 atoms."]}, "run_times": {"this_property": ["Our DFT code, r²SCAN+rVV10 single point with Bader charges (12 atoms, 300 k-points): 25 s on 16 vCPUs (AMD EPYC)."]}}